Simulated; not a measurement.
{"formula": "CaCr2(P2O7)2", "space_group": "P1", "property": "Bader charges", "method": {"name": "r²SCAN+U (U = 1 eV on Cr), with Bader's analysis of the density", "program": "our DFT code", "known_error": "In our tests on over 100 crystals, our DFT code's and VASP's mean charges of an element differed by 0.01 e in the median, and by about 0.3 e at most, in perchlorates, where our DFT code's match a calculation with all the electrons."}, "notes": ["Sites are numbered by element in the order of the structure's list, and are given only where an element's atoms differ by 0.05 e or more.", "A Bader charge is not an oxidation state: in a salt it's usually smaller, and in an alloy it also counts how the atoms share the space.", "Our own script averages the atoms' charges, and gives any maximum of the density on a bond between two like atoms of a non-metal or metalloid to those atoms.", "The remaining notes are on the crystal's structure and ground state.", "In our tests on oxides, the gap in r²SCAN with a U missed measured ones by 0.5 eV on average, and was about as often too wide as too narrow.", "r²SCAN+U can choose the wrong magnetic order, or give one to a crystal that really has none."], "caution": "The crystal's structure or ground state is in some doubt; see the notes after the results.", "values": {"mean_charges_e": {"Ca": 1.67, "Cr": 1.99, "P": 3.89, "O": -1.52}, "charges_of_unlike_sites_e": {"O1": -1.5, "O2": -1.54, "O3": -1.49, "O4": -1.46, "O5": -1.53, "O6": -1.51, "O7": -1.49, "O8": -1.48, "O9": -1.62, "O10": -1.48, "O11": -1.62, "O12": -1.5, "O13": -1.51, "O14": -1.49}, "mean_basin_volumes_Å3": {"Ca": 12.2, "Cr": 7.8, "P": 2.7, "O": 14.6}}, "structure": {"cell": {"a": 6.924, "b": 6.311, "c": 6.276, "alpha": 82.14, "beta": 86.53, "gamma": 65.06}, "sites": [["Ca", "1a", 0.1058, -0.0685, 0.0736], ["Cr", "1a", 0.4111, 0.2113, 0.2358], ["Cr", "1a", 0.9873, 0.3667, 0.5239], ["P", "1a", 0.4342, 0.0797, 0.7537], ["P", "1a", 0.5484, 0.6293, 0.2782], ["P", "1a", 0.8425, 0.9439, 0.4922], ["P", "1a", 0.9493, 0.4965, 1.0077], ["O", "1a", -0.0252, 0.6882, 0.4615], ["O", "1a", 0.0169, 0.6866, 0.9353], ["O", "1a", 0.0776, 0.3265, 0.2088], ["O", "1a", 0.3139, 0.2405, 0.5475], ["O", "1a", 0.3566, 0.8961, 0.8263], ["O", "1a", 0.4139, 0.893, 0.2785], ["O", "1a", 0.3924, 0.5334, 0.2212], ["O", "1a", 0.4377, 0.2273, 0.9243], ["O", "1a", 0.6754, 0.9542, 0.6757], ["O", "1a", 0.68, 0.5034, 0.477], ["O", "1a", 0.7095, 0.6041, 0.0812], ["O", "1a", 0.7202, 0.0776, 0.2824], ["O", "1a", 0.9636, 0.3343, 0.842], ["O", "1a", 0.9883, 0.0525, 0.5456]], "relaxed_in": "r²SCAN+U (U = 1 eV on Cr)", "starting_structure": "a calculated one from the Materials Project"}, "ground_state": {"method": "r²SCAN+U", "program": "our DFT code", "energy_above_hull_meV_per_atom": 19, "magnetic_order": "antiferromagnetic"}, "notes_on_the_results": {"notes": ["The remaining notes are on the crystal's structure and ground state.", "The crystal's relaxation moved far from the starting structure."]}, "run_times": {"this_property": ["Our DFT code, r²SCAN+U single point with Bader charges (42 atoms, 90 k-points, spin-polarised): 1.7 min on 16 vCPUs (AMD EPYC)."]}}